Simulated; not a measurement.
{"formula": "KAgSrCl4", "space_group": "P2_1/m", "property": "effective masses", "method": {"name": "r²SCAN+rVV10 without spin–orbit coupling or phonons, as the bare bands' conductivity masses, averaged over each edge's carriers at 300 K", "program": "The DFT code and BoltzTraP2 26.3.1", "known_error": "In our tests against HSE06 with spin–orbit coupling, r²SCAN's mean masses were 8% off for the electrons of 12 semiconductors and 13% off for the holes of nine, which were mostly too light."}, "notes": ["A carrier's mass is the harmonic mean over directions.", "The distance to the next band is the least at one k-point, among the states within 0.1 eV of the edge.", "Coordinates of k are in the reciprocal axes of the conventional cell.", "The remaining notes are on the crystal's structure and ground state.", "r²SCAN+rVV10 puts Cu's and Ag's filled d levels too high, so such a compound's gap is typically 1 to 2 eV too narrow, and can close."], "values": {"electron_mass_mₑ": 0.49, "electron_masses_by_direction_mₑ": {"at 14° from c": 0.46, "along b": 0.47, "at 14° from the normal to the bc plane": 0.54}, "electron_density_of_states_mass_mₑ": 0.48, "effective_density_of_conduction_states_at_300_K_per_cm3": 8.3e+18, "conduction_bottom_at": "Γ", "distance_to_the_next_conduction_band_eV": 1.43, "hole_mass_mₑ": 2.3, "hole_masses_by_direction_mₑ": {"along b": 0.85, "at 2° from a": 16, "at 2° from the normal to the ab plane": 19}, "hole_density_of_states_mass_mₑ": 6.1, "effective_density_of_valence_states_at_300_K_per_cm3": 3.8e+20, "valence_top_at": "near k = (0.35, 0, 0.35)", "distance_to_the_next_valence_band_eV": 0.0}, "structure": {"cell": {"a": 7.021, "b": 6.834, "c": 8.517, "beta": 108.76}, "sites": [["K", "2e", 0.2258, 0.25, 0.0528], ["Ag", "2e", 0.7518, 0.25, 0.6969], ["Sr", "2e", 0.2296, 0.25, 0.5586], ["Cl", "2e", 0.5322, 0.25, 0.393], ["Cl", "2e", 0.544, 0.25, 0.88], ["Cl", "4f", 0.0238, 0.5115, 0.7258]], "relaxed_in": "r²SCAN+rVV10", "starting_structure": "a calculated one from the Alexandria database"}, "ground_state": {"method": "r²SCAN+rVV10", "program": "dft", "energy_above_hull_meV_per_atom": 81, "magnetic_order": "none"}, "run_times": {"this_property": ["r²SCAN+rVV10 single point with band energies, 5 runs (14 atoms, 24 k-points): from 12 s (bands at 48 k-points) to 52 s (bands at 320 k-points) on 16 vCPUs (Intel Xeon), summing to 2.4 min.", "r²SCAN+rVV10 single point with band energies (14 atoms, 24 k-points, bands at 1 k-point): 15 s on 4 vCPUs (Intel Xeon).", "BoltzTraP2, band interpolation and Boltzmann transport (14 atoms, 5 bands, 444 irreducible k-points): 4 s on 4 vCPUs (AMD EPYC).", "Together these used 40 vCPU-minutes."]}}